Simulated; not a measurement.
{"material": "monolayer WSSe (S side down) on Ca₂N", "family": "contacts to monolayer semiconductors", "design": {"channel": "S-down-WSSe", "contact": "Ca2N", "face": null}, "system": "monolayer WSSe (S side down) on Ca₂N", "channel": "WSSe (S side down)", "contact": "Ca₂N", "contact_structure": "rhombohedral", "contact_face": "(0001)", "method": "One unstrained sheet on a slab of the contact, relaxed in r²SCAN+rVV10 by our DFT code, with 0.1 eV of Gaussian smearing, from a structure that the learned potential PET-MAD had chosen and relaxed. The free sheet's HSE06 band edges, with spin–orbit shifts from r²SCAN in VASP, are placed by the electrostatic potential at the sheet's innermost atoms. The values are the cells' weighted mean.", "check_against_measurements": {"summary": "Against published spectra of 18 monolayers on clean conductors (such as those of Bruix et al.), hole barriers were 0.20 eV off (root mean square, and 0.64 at worst), and the change from one channel to another 0.13 eV off, while three monolayer transistors' electron barriers (Xing et al. and Liu et al.) were 0.16 to 0.63 eV under the calculated ones. The change from one contact to another is much less sure: in those spectra it was 0.23 eV off, no better than predicting no change (0.20), and in devices, mostly of thicker flakes that were calculated as one sheet, it was 0.34 eV off against 0.42, a gain that rests on one laboratory's series, with only 5 of 14 large calculated changes measured at half their size or more. One more measured contact gave no result, as its relaxation didn't settle. A later comparison, with one spectrum each of MoSSe, WSSe, PtTe₂, phosphorene, arsenene and PbI₂ (such as that of Sakano et al.), was worse: their hole barriers were 0.38 eV off (0.73 for phosphorene), and a change of channel 0.41 eV, against 0.73 for predicting none. Beyond those, only the dichalcogenides of Mo and W, PtSe₂, InSe and GaSe were compared. The other properties, the metallic compounds and most of the other contacts weren't.", "properties": {"electron barrier": {"bar": "missed, with an error of 0.23 eV in a change of contact in spectra, against 0.20 for predicting no change, though it met the bar in devices and, over all the spectra, for a change of channel", "least_change_taken_as_resolved": "0.45 eV"}, "hole barrier": {"bar": "missed, with an error of 0.23 eV in a change of contact in spectra, against 0.20 for predicting no change, though it met the bar in devices and, over all the spectra, for a change of channel", "least_change_taken_as_resolved": "0.45 eV"}}, "failed": {"a barrier's change between two contacts, against spectra": "an error in a change of 0.23 eV, against a bar of 0.40 and 0.20 for predicting no change, though it beat that against devices"}}, "limits": "This is an ideal, clean and static contact to an undoped sheet, unlike a metal that is evaporated straight onto one. The free sheet's edges are moved rigidly, which leaves out the contact's screening of the gap and the mixing of their states. Barriers read from transistors can be far lower. Only pure Fe, Co and Ni have spin, and no charge density wave is looked for, though a contact's free top layer can relax into one. The sheet can shift one thin slab's work function by up to about 0.3 eV.", "notes": ["its edges are moved with the potential at its middle, so once carriers enter a band that lies on one side, the barriers can be off by about 0.3 eV"], "caution": "Some of these results are doubtful; see the notes after them.", "definitions": "The electron barrier is the sheet's conduction edge less the Fermi level, and the hole barrier the Fermi level less its valence edge. The spacing is between the two facing planes of atoms. The work of separation parts the two without letting either relax.", "free_sheet": {"structure": "Janus 2H", "lattice_A": [3.233, 3.233], "ionisation_energy_eV": 5.964, "electron_affinity_eV": 4.034}, "values": {"electron_barrier_eV": 0.51, "hole_barrier_eV": 1.42, "work_function_of_slab_underside_eV": 3.566, "vacuum_level_change_on_adding_sheet_eV": 0.401, "rigid_work_of_separation_J_per_m2": 1.664, "spacing_between_outer_planes_A": 2.548}, "cells": [{"contact_thickness": "2 layers", "contact_strains": [0.0018, 0.0018], "area_A2": 144.83, "weight": 1, "values": {"electron_barrier_eV": 0.51, "hole_barrier_eV": 1.42, "work_function_of_slab_underside_eV": 3.566, "vacuum_level_change_on_adding_sheet_eV": 0.401, "rigid_work_of_separation_J_per_m2": 1.664, "spacing_between_outer_planes_A": 2.548}, "largest_force_eV_per_A": 0.039, "structure_from_learned_potential": {"cell_A": [[12.932, 0.0, 0.0], [-6.466, 11.199, 0.0], [0.0, 0.0, 28.604]], "symbols": ["W", "S", "Se", "W", "S", "Se", "W", "S", "Se", "W", "S", "Se", "W", "S", "Se", "W", "S", "Se", "W", "S", "Se", "W", "S", "Se", "W", "S", "Se", "W", "S", "Se", "W", "S", "Se", "W", "S", "Se", "W", "S", "Se", "W", "S", "Se", "W", "S", "Se", "W", "S", "Se", "Ca", "Ca", "Ca", "Ca", "Ca", "Ca", "Ca", "Ca", "Ca", "Ca", "Ca", "Ca", "Ca", "N", "N", "N", "N", "N", "N", "N", "N", "N", "N", "N", "N", "N", "Ca", "Ca", "Ca", "Ca", "Ca", "Ca", "Ca", "Ca", "Ca", "Ca", "Ca", "Ca", "Ca", "Ca", "Ca", "Ca", "Ca", "Ca", "Ca", "Ca", "Ca", "Ca", "Ca", "Ca", "Ca", "Ca", "N", "N", "N", "N", "N", "N", "N", "N", "N", "N", "N", "N", "N", "Ca", "Ca", "Ca", "Ca", "Ca", "Ca", "Ca", "Ca", "Ca", "Ca", "Ca", "Ca", "Ca"], "positions_A": [[8.303, 1.951, 19.834], [8.305, 3.792, 18.276], [8.329, 3.832, 21.523], [6.704, 4.76, 19.832], [6.699, 6.619, 18.269], [6.689, 6.641, 21.516], [5.078, 7.574, 19.801], [5.075, 9.455, 18.254], [5.057, 9.434, 21.509], [3.444, 10.362, 19.804], [3.447, 12.227, 18.271], [3.462, 12.224, 21.517], [11.534, 1.982, 19.814], [11.56, 3.849, 18.251], [11.531, 3.849, 21.509], [9.921, 4.767, 19.793], [9.898, 6.648, 18.255], [9.91, 6.621, 21.511], [8.294, 7.576, 19.816], [8.291, 9.479, 18.324], [8.27, 9.426, 21.551], [6.674, 10.392, 19.834], [6.716, 12.28, 18.319], [6.66, 12.251, 21.549], [14.774, 1.989, 19.882], [14.817, 3.84, 18.331], [14.768, 3.869, 21.558], [13.161, 4.779, 19.816], [13.146, 6.641, 18.266], [13.153, 6.636, 21.515], [11.521, 7.565, 19.82], [11.486, 9.448, 18.338], [11.527, 9.403, 21.563], [9.902, 10.375, 19.886], [9.923, 12.247, 18.393], [9.911, 12.238, 21.604], [18.009, 1.96, 19.899], [18.028, 3.794, 18.349], [18.03, 3.852, 21.57], [16.41, 4.772, 19.852], [16.411, 6.616, 18.272], [16.4, 6.654, 21.519], [14.771, 7.562, 19.807], [14.733, 9.424, 18.276], [14.78, 9.414, 21.522], [13.137, 10.348, 19.858], [13.124, 12.2, 18.354], [13.177, 12.213, 21.573], [0.0, -0.071, 15.716], [3.475, 0.845, 15.617], [0.938, 3.406, 15.695], [-1.487, 6.023, 15.764], [-3.949, 8.582, 15.71], [6.953, 1.784, 15.668], [4.392, 4.33, 15.674], [1.957, 6.914, 15.75], [-0.449, 9.512, 15.69], [10.421, 2.586, 15.756], [7.921, 5.206, 15.746], [5.43, 7.744, 15.765], [3.005, 10.364, 15.758], [2.944, 2.859, 14.463], [6.426, 3.771, 14.485], [3.944, 6.328, 14.486], [1.5, 8.912, 14.489], [5.474, 0.304, 14.461], [9.925, 4.604, 14.531], [7.447, 7.191, 14.505], [4.956, 9.751, 14.493], [8.932, 1.166, 14.496], [0.478, 5.439, 14.507], [-1.965, 8.039, 14.506], [-4.48, 10.6, 14.47], [-0.536, 1.976, 14.502], [1.447, 1.416, 13.211], [4.958, 2.322, 13.199], [2.444, 4.895, 13.224], [0.001, 7.456, 13.243], [-2.48, 10.028, 13.21], [8.447, 3.191, 13.241], [5.946, 5.773, 13.236], [3.468, 8.334, 13.243], [1.011, 10.922, 13.222], [-1.032, 4.015, 13.252], [-3.482, 6.6, 13.253], [6.943, 9.168, 13.234], [10.918, 0.568, 13.244], [4.974, 9.764, 9.502], [-4.476, 10.625, 9.502], [-0.497, 2.01, 9.502], [9.948, 4.595, 9.502], [7.461, 7.179, 9.502], [5.471, 0.287, 9.502], [2.984, 2.872, 9.502], [0.497, 5.456, 9.502], [-1.99, 8.041, 9.502], [8.953, 1.149, 9.502], [6.466, 3.733, 9.502], [3.979, 6.318, 9.502], [1.492, 8.902, 9.502], [1.492, 1.436, 8.198], [4.974, 2.297, 8.198], [2.487, 4.882, 8.198], [0.0, 7.466, 8.198], [-2.487, 10.051, 8.198], [8.456, 3.159, 8.198], [5.969, 5.743, 8.198], [3.482, 8.328, 8.198], [0.995, 10.912, 8.198], [-0.995, 4.02, 8.198], [-3.482, 6.605, 8.198], [6.963, 9.189, 8.198], [10.942, 0.574, 8.198], [0.0, 0.0, 7.0], [3.482, 0.862, 7.0], [0.995, 3.446, 7.0], [-1.492, 6.03, 7.0], [-3.979, 8.615, 7.0], [6.963, 1.723, 7.0], [4.476, 4.308, 7.0], [1.99, 6.892, 7.0], [-0.497, 9.476, 7.0], [10.445, 2.584, 7.0], [7.958, 5.169, 7.0], [5.471, 7.753, 7.0], [2.984, 10.338, 7.0]]}, "structure_after_dft": {"cell_A": [[12.932, 0.0, 0.0], [-6.466, 11.199, 0.0], [0.0, 0.0, 28.604]], "symbols": ["W", "S", "Se", "W", "S", "Se", "W", "S", "Se", "W", "S", "Se", "W", "S", "Se", "W", "S", "Se", "W", "S", "Se", "W", "S", "Se", "W", "S", "Se", "W", "S", "Se", "W", "S", "Se", "W", "S", "Se", "W", "S", "Se", "W", "S", "Se", "W", "S", "Se", "W", "S", "Se", "Ca", "Ca", "Ca", "Ca", "Ca", "Ca", "Ca", "Ca", "Ca", "Ca", "Ca", "Ca", "Ca", "N", "N", "N", "N", "N", "N", "N", "N", "N", "N", "N", "N", "N", "Ca", "Ca", "Ca", "Ca", "Ca", "Ca", "Ca", "Ca", "Ca", "Ca", "Ca", "Ca", "Ca", "Ca", "Ca", "Ca", "Ca", "Ca", "Ca", "Ca", "Ca", "Ca", "Ca", "Ca", "Ca", "Ca", "N", "N", "N", "N", "N", "N", "N", "N", "N", "N", "N", "N", "N", "Ca", "Ca", "Ca", "Ca", "Ca", "Ca", "Ca", "Ca", "Ca", "Ca", "Ca", "Ca", "Ca"], "positions_A": [[8.296, 2.045, 19.855], [8.366, 3.852, 18.266], [8.378, 3.902, 21.553], [6.734, 4.763, 19.838], [6.692, 6.661, 18.291], [6.679, 6.686, 21.488], [5.107, 7.839, 19.809], [5.092, 9.499, 18.0], [5.076, 9.462, 21.732], [3.603, 10.184, 19.816], [3.483, 12.217, 18.359], [3.513, 12.21, 21.44], [11.556, 2.23, 19.819], [11.613, 3.903, 18.052], [11.565, 3.881, 21.7], [10.092, 4.693, 19.811], [9.908, 6.663, 18.311], [9.902, 6.641, 21.476], [8.284, 7.684, 19.817], [8.338, 9.577, 18.314], [8.3, 9.507, 21.57], [6.55, 10.21, 19.836], [6.716, 12.261, 18.399], [6.661, 12.234, 21.464], [14.829, 2.08, 19.892], [14.813, 3.915, 18.325], [14.774, 3.938, 21.581], [13.054, 4.717, 19.834], [13.185, 6.664, 18.315], [13.206, 6.661, 21.492], [11.55, 7.614, 19.839], [11.506, 9.478, 18.336], [11.545, 9.427, 21.609], [9.979, 10.444, 19.906], [9.954, 12.31, 18.412], [9.923, 12.302, 21.622], [18.034, 2.008, 19.926], [18.058, 3.821, 18.352], [18.06, 3.899, 21.593], [16.441, 4.775, 19.859], [16.467, 6.664, 18.305], [16.459, 6.698, 21.495], [14.828, 7.663, 19.815], [14.724, 9.504, 18.268], [14.795, 9.489, 21.551], [13.109, 10.405, 19.883], [13.145, 12.258, 18.385], [13.21, 12.268, 21.597], [-0.014, -0.102, 15.759], [3.463, 0.804, 15.644], [0.914, 3.366, 15.74], [-1.497, 5.989, 15.813], [-3.966, 8.551, 15.748], [6.944, 1.748, 15.685], [4.379, 4.291, 15.696], [1.963, 6.878, 15.794], [-0.441, 9.474, 15.709], [10.403, 2.542, 15.79], [7.904, 5.18, 15.771], [5.425, 7.71, 15.762], [3.02, 10.332, 15.775], [2.934, 2.82, 14.517], [6.412, 3.742, 14.534], [3.934, 6.289, 14.528], [1.508, 8.873, 14.536], [5.473, 0.272, 14.514], [9.91, 4.578, 14.571], [7.443, 7.162, 14.542], [4.954, 9.724, 14.479], [8.92, 1.133, 14.541], [0.474, 5.408, 14.57], [-1.966, 8.013, 14.565], [-4.485, 10.565, 14.519], [-0.549, 1.94, 14.548], [1.434, 1.381, 13.248], [4.945, 2.286, 13.226], [2.425, 4.858, 13.264], [-0.003, 7.418, 13.289], [-2.486, 9.991, 13.246], [8.442, 3.163, 13.273], [5.937, 5.736, 13.26], [3.46, 8.298, 13.261], [1.013, 10.889, 13.251], [-1.043, 3.985, 13.298], [-3.485, 6.569, 13.29], [6.943, 9.141, 13.255], [10.919, 0.54, 13.264], [4.974, 9.764, 9.484], [-4.476, 10.625, 9.484], [-0.497, 2.01, 9.484], [9.948, 4.595, 9.484], [7.461, 7.179, 9.484], [5.471, 0.287, 9.484], [2.984, 2.872, 9.484], [0.497, 5.456, 9.484], [-1.99, 8.041, 9.484], [8.953, 1.149, 9.484], [6.466, 3.733, 9.484], [3.979, 6.318, 9.484], [1.492, 8.902, 9.484], [1.492, 1.436, 8.158], [4.974, 2.297, 8.158], [2.487, 4.882, 8.158], [0.0, 7.466, 8.158], [-2.487, 10.051, 8.158], [8.456, 3.159, 8.158], [5.969, 5.743, 8.158], [3.482, 8.328, 8.158], [0.995, 10.912, 8.158], [-0.995, 4.02, 8.158], [-3.482, 6.605, 8.158], [6.963, 9.189, 8.158], [10.942, 0.574, 8.158], [0.0, 0.0, 6.99], [3.482, 0.862, 6.99], [0.995, 3.446, 6.99], [-1.492, 6.03, 6.99], [-3.979, 8.615, 6.99], [6.963, 1.723, 6.99], [4.476, 4.308, 6.99], [1.99, 6.892, 6.99], [-0.497, 9.476, 6.99], [10.445, 2.584, 6.99], [7.958, 5.169, 6.99], [5.471, 7.753, 6.99], [2.984, 10.338, 6.99]]}}], "notes_on_the_results": {"notes": ["the contact's top layer has distorted, by up to 0.10 Å, as in a charge density wave that fits this cell or by the sheet's pull, while the slab's bottom was held flat, so the barriers and the step in the vacuum level include any change that this makes in the contact", "the sheet is polar, so its ionisation energy and affinity are those of the side that faces the contact; on the free sheet's far side the vacuum level differs from that side's by −0.71 eV, in r²SCAN", "the sheet is chemically bound, by over 1 J/m², so mixed states may lie in its gap, and the barriers only say where the free sheet's edges would lie"]}, "run_times": ["starting structure from the learned potential PET-MAD (126 atoms): 70 s on 16 vCPUs (AMD EPYC).", "r²SCAN+rVV10 relaxation in our DFT code (126 atoms): 2,396 s on 60 vCPUs (Intel Xeon).", "r²SCAN+rVV10 single point in our DFT code (126 atoms): 431 s on 60 vCPUs (AMD EPYC).", "r²SCAN+rVV10 single points on the whole and its two parts in our DFT code (126 atoms): 727 s on 60 vCPUs (Intel Xeon)."]}